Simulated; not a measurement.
{"material": "amorphous SiO₂/largely crystalline HfO₂ with an oxide layer of 50% Mg and 50% Nb", "family": "dipole layers between amorphous silica and largely crystalline hafnia", "design": {"dopant": "Nb", "codopant": "Mg", "share": 50}, "added_cations_1e14_per_cm2": {"Mg": 3.63, "Nb": 3.63}, "method": "Learned potentials made this structure. NEP89 quenched the two films, and PET-MAD relaxed them, and then, with every mass set to 25 u, melted the middle of the stack at 5000 K, held it at 3200 K for 4.5 ps, cooled it to 1400 K in 9 ps and then to 100 K, and relaxed it. r²SCAN at 500 eV (PAW, Γ point, dipole correction) then relaxed it for up to 12 steps, towards 0.12 eV/Å. Atoms tagged 0 stayed where the potentials put them, and those tagged 2 moved as one body. The undoped stacks' and crystalline oxides' values were calculated beforehand in the DFT code, with the same PAW files. A threshold shift is the vacuum step of a blank, which is the same stack with a layer of HfO₂, less this stack's.", "check_against_measurements": "This method missed its check: for six elements, differences between mean shifts were 0.32 V off, where 0.25 was allowed and predicting no change gives 0.44. That supports a large change's direction, and not its size. The other quantities are unchecked. No measured shift was compared for Nb.", "limits": "There is no silicon channel, gate metal or fixed charge, and the layer was put at the interface by hand. The potentials have no explicit long-range electrostatics. PET-MAD's energies favour large dipoles more than r²SCAN's do, so it probably exaggerates differences between layers. The slab's free faces can set its gap. The melt's height is fixed by an assumed volume for each oxide, which the added thickness mostly repeats.", "note": "This is one small glass. Its step scatters from glass to glass by 0.6 to 1.2 V, depending on the layer, so only the mean of many is a prediction. A state's shares are as the DFT code divides it among the atoms, and another division would give other shares.", "zero_of_the_shifts": "The blank only adds HfO₂ to HfO₂, which should shift nothing, yet its vacuum step lies 0.26 ± 0.05 V from that of the stack with no layer, for an unknown cause. So the zero of these shifts is unsure by about that much, and those from the blank were mostly more negative than the measured ones. This layer's mean shift is negative from the blank and positive from the stack with no layer, so the calculation doesn't show which way it moves a threshold.", "threshold_shift_of_all_cells_V": {"mean": -0.062, "standard_error": 0.082, "cells": 128, "mean_from_the_stack_with_no_layer": 0.203}, "r2SCAN": {"vacuum_step_hafnia_less_silica_eV": -1.028, "slab_gap_eV": 3.42, "highest_filled_state_shares": {"O": 0.95, "Si": 0.0, "Hf": 0.04, "Nb": 0.0, "Mg": 0.01}, "lowest_empty_state_shares": {"O": 0.33, "Si": 0.0, "Hf": 0.02, "Nb": 0.64, "Mg": 0.0}, "threshold_shift_V": -0.878, "largest_force_left_eV_per_angstrom": 0.523, "dopants": {"Mg": {"effective_coordination_number": 5.07, "oxygen_bond_angstrom": 2.056, "share_of_its_oxygens_on_Si": 0.24, "share_of_its_oxygens_on_Hf": 0.65}, "Nb": {"effective_coordination_number": 4.22, "oxygen_bond_angstrom": 1.87, "share_of_its_oxygens_on_Si": 0.19, "share_of_its_oxygens_on_Hf": 0.56}}, "Si_O_Si_bridges": 44, "oxygens_on_one_Si": 8, "O_O_bonds": 0}, "structure_from_the_learned_potentials": {"cell_angstrom": [10.5, 10.5, 29.0], "elements": "O O O O O Si O Si O O O O Si O Si O Si O Si O O O O Si O Si Si Si O Si O O O Si O Si Si O Si Si O O Si O O Si O Si O O O O O O O Si Si O O O O Si O O O O O O Si O O Si O Hf O O O O Hf Hf O O Hf O O Hf O O Hf O Hf O O O O O Hf O Hf O O O O O O O Hf O O O Hf Hf Hf O O Hf O Hf Hf O O O Hf Hf Hf O O O O O O Hf Hf Hf O O Hf O O O O O O Hf O Nb O Mg O Mg O O O Nb O Mg Nb O O O Nb O O Mg O O", "tags": "0001011101010110011000000001011011100000001011011100110001011111101111011222212112112211212122221211222212212112211212122211112221121112111112121111111111111111111111", "positions_angstrom": [[1.98, 3.914, 8.029], [7.871, 2.614, 8.147], [5.545, 5.747, 6.651], [5.268, 7.595, 10.52], [4.013, 0.08, 6.071], [1.799, 1.972, 13.231], [3.354, 4.689, 10.61], [0.136, 5.042, 13.602], [9.98, 6.447, 5.269], [8.329, 4.109, 10.311], [4.756, 4.007, 8.418], [4.738, 9.712, 12.319], [0.583, 4.335, 8.758], [6.65, 9.609, 10.332], [3.161, 9.766, 12.127], [0.914, 9.46, 9.008], [7.845, 2.907, 6.532], [0.195, 1.688, 12.979], [1.923, 0.076, 9.587], [8.814, 4.104, 6.011], [8.344, 1.584, 5.696], [6.611, 7.559, 8.328], [1.002, 4.284, 5.615], [5.262, 9.753, 6.687], [1.362, 9.98, 6.495], [8.335, 0.04, 6.219], [10.143, 5.045, 6.11], [10.108, 0.88, 11.537], [5.351, 8.254, 6.063], [5.86, 6.353, 11.404], [9.553, 10.124, 12.308], [2.798, 0.661, 8.322], [6.964, 3.547, 12.497], [6.32, 9.876, 11.916], [4.953, 2.173, 13.552], [9.176, 7.733, 5.908], [5.084, 4.227, 6.849], [10.095, 8.07, 7.204], [2.203, 3.553, 6.441], [0.196, 9.522, 7.56], [6.27, 3.27, 6.281], [4.989, 9.603, 8.274], [5.896, 2.334, 12.26], [9.394, 0.018, 7.474], [8.945, 1.611, 10.634], [4.711, 4.021, 10.027], [2.123, 1.965, 6.136], [1.975, 4.425, 11.384], [9.385, 4.544, 12.701], [5.816, 5.105, 10.4], [6.756, 10.362, 6.558], [8.835, 9.25, 5.29], [0.858, 4.826, 10.265], [2.216, 8.573, 12.663], [10.26, 2.956, 8.931], [2.582, 0.539, 6.723], [6.294, 7.138, 6.781], [2.686, 0.551, 13.068], [7.734, 7.048, 6.1], [3.023, 9.92, 10.543], [6.978, 8.856, 12.989], [8.023, 4.6, 11.832], [7.425, 6.138, 11.888], [1.501, 5.263, 12.681], [0.953, 0.924, 10.582], [10.331, 5.324, 7.712], [5.085, 2.653, 10.845], [2.182, 2.932, 11.991], [8.778, 2.773, 9.506], [3.221, 5.033, 15.103], [3.7, 4.014, 6.033], [5.84, 8.61, 9.333], [4.619, 9.794, 18.166], [1.837, 7.501, 22.203], [5.334, 0.818, 23.731], [0.086, 1.132, 21.905], [5.333, 3.625, 23.669], [3.483, 2.037, 18.085], [8.837, 2.251, 22.198], [3.56, 3.595, 19.408], [10.43, 9.159, 14.986], [1.834, 0.818, 23.726], [7.175, 8.632, 19.442], [8.063, 8.101, 17.641], [5.338, 8.878, 23.677], [5.338, 7.502, 22.208], [2.079, 10.194, 19.311], [3.164, 7.562, 17.954], [3.587, 10.167, 23.302], [0.296, 5.384, 19.433], [0.088, 10.169, 23.301], [7.721, 6.822, 15.397], [3.586, 1.133, 21.911], [8.837, 6.066, 23.728], [5.332, 6.065, 23.731], [7.09, 8.91, 21.726], [1.616, 0.982, 17.724], [0.086, 6.385, 21.909], [6.932, 3.923, 19.577], [5.331, 2.25, 20.006], [1.835, 6.065, 23.724], [3.586, 6.385, 21.908], [1.833, 3.625, 23.664], [7.086, 6.386, 21.916], [10.33, 6.092, 16.879], [3.58, 3.655, 21.714], [0.084, 4.914, 23.293], [8.972, 8.093, 20.124], [0.086, 8.905, 21.723], [10.14, 0.195, 18.569], [1.423, 6.486, 18.216], [3.582, 4.915, 23.295], [5.335, 2.251, 22.202], [5.979, 4.379, 15.154], [7.055, 10.492, 18.96], [7.088, 10.168, 23.307], [5.153, 4.763, 19.505], [1.835, 2.25, 22.195], [5.49, 1.102, 18.31], [1.84, 8.876, 23.672], [8.835, 3.627, 23.667], [0.081, 3.656, 21.71], [0.274, 9.165, 19.686], [4.051, 0.965, 14.957], [0.08, 3.499, 19.51], [5.455, 1.654, 16.243], [7.084, 3.659, 21.716], [7.086, 1.136, 21.917], [8.838, 8.877, 23.68], [5.395, 7.852, 20.056], [10.392, 0.845, 16.148], [7.084, 4.916, 23.3], [9.557, 9.64, 16.847], [3.59, 8.701, 19.49], [5.096, 7.235, 15.6], [8.841, 0.819, 23.728], [6.7, 8.571, 14.909], [8.401, 4.208, 16.396], [2.564, 4.758, 18.039], [1.787, 2.588, 20.077], [6.879, 2.736, 17.896], [3.595, 8.909, 21.721], [8.772, 2.841, 20.025], [8.838, 7.504, 22.208], [4.977, 9.703, 15.088], [8.505, 6.156, 16.98], [2.343, 2.321, 14.722], [9.324, 0.329, 14.188], [2.284, 7.679, 15.374], [3.726, 8.707, 16.417], [0.388, 4.085, 14.857], [4.947, 6.198, 12.761], [6.705, 0.928, 12.147], [4.771, 5.713, 14.621], [1.752, 7.649, 20.057], [1.982, 3.909, 16.14], [1.077, 8.022, 14.138], [8.192, 2.034, 14.979], [2.704, 0.096, 16.3], [10.378, 6.592, 14.003], [6.975, 2.978, 15.94], [7.765, 5.49, 18.627], [0.364, 8.34, 17.844], [9.892, 2.785, 15.965], [7.998, 9.888, 15.546], [0.675, 2.872, 17.559]]}, "structure_after_r2SCAN": {"cell_angstrom": [10.5, 10.5, 29.0], "elements": "O O O O O Si O Si O O O O Si O Si O Si O Si O O O O Si O Si Si Si O Si O O O Si O Si Si O Si Si O O Si O O Si O Si O O O O O O O Si Si O O O O Si O O O O O O Si O O Si O Hf O O O O Hf Hf O O Hf O O Hf O O Hf O Hf O O O O O Hf O Hf O O O O O O O Hf O O O Hf Hf Hf O O Hf O Hf Hf O O O Hf Hf Hf O O O O O O Hf Hf Hf O O Hf O O O O O O Hf O Nb O Mg O Mg O O O Nb O Mg Nb O O O Nb O O Mg O O", "tags": "0001011101010110011000000001011011100000001011011100110001011111101111011222212112112211212122221211222212212112211212122211112221121112111112121111111111111111111111", "positions_angstrom": [[1.98, 3.914, 8.029], [7.871, 2.614, 8.147], [5.545, 5.747, 6.651], [5.286, 7.819, 10.488], [4.013, 0.08, 6.071], [1.875, 2.379, 13.102], [3.409, 5.09, 10.459], [0.204, 5.601, 13.306], [9.98, 6.447, 5.269], [8.36, 4.235, 10.172], [4.756, 4.007, 8.418], [4.794, 10.048, 12.147], [0.583, 4.335, 8.758], [6.744, 9.775, 10.252], [3.216, 10.102, 12.19], [0.914, 9.46, 9.008], [7.845, 2.907, 6.532], [0.288, 2.053, 12.82], [1.913, 0.095, 9.58], [8.814, 4.104, 6.011], [8.344, 1.584, 5.696], [6.611, 7.559, 8.328], [1.002, 4.284, 5.615], [5.262, 9.753, 6.687], [1.362, 9.98, 6.495], [8.335, 0.04, 6.219], [10.143, 5.045, 6.11], [10.244, 1.095, 11.48], [5.351, 8.254, 6.063], [5.966, 6.57, 11.259], [9.849, 10.328, 12.339], [2.798, 0.661, 8.322], [7.063, 3.88, 12.392], [6.378, 10.187, 11.812], [5.088, 2.616, 13.535], [9.176, 7.733, 5.908], [5.084, 4.227, 6.849], [10.095, 8.07, 7.204], [2.203, 3.553, 6.441], [0.196, 9.522, 7.56], [6.27, 3.27, 6.281], [4.989, 9.603, 8.274], [5.971, 2.678, 12.202], [9.394, 0.018, 7.474], [8.972, 1.721, 10.66], [4.729, 4.283, 9.981], [2.123, 1.965, 6.136], [2.049, 4.828, 11.259], [9.532, 4.88, 12.449], [5.891, 5.344, 10.227], [6.756, 10.362, 6.558], [8.835, 9.25, 5.29], [0.853, 4.98, 10.183], [2.373, 9.058, 13.08], [10.26, 2.956, 8.931], [2.582, 0.539, 6.723], [6.294, 7.138, 6.781], [2.838, 1.036, 12.93], [7.734, 7.048, 6.1], [2.862, 9.899, 10.648], [7.036, 9.27, 12.962], [8.132, 4.871, 11.652], [7.55, 6.41, 11.642], [1.594, 5.81, 12.445], [1.021, 1.122, 10.46], [10.331, 5.324, 7.712], [5.061, 2.966, 10.869], [2.27, 3.372, 11.912], [8.774, 2.83, 9.486], [3.322, 5.563, 14.808], [3.7, 4.014, 6.033], [5.928, 8.721, 9.297], [4.884, 10.504, 18.071], [1.841, 8.291, 21.822], [5.339, 1.608, 23.35], [0.091, 1.922, 21.524], [5.338, 4.415, 23.288], [3.523, 2.766, 17.493], [8.842, 3.041, 21.818], [3.556, 4.278, 18.894], [10.149, 9.609, 15.008], [1.839, 1.608, 23.345], [7.141, 9.236, 18.979], [7.735, 8.679, 17.077], [5.343, 9.668, 23.296], [5.342, 8.292, 21.827], [2.156, 10.914, 18.933], [3.183, 8.296, 17.652], [3.592, 10.957, 22.922], [0.236, 6.13, 18.902], [0.093, 10.959, 22.92], [7.459, 7.206, 14.98], [3.591, 1.923, 21.53], [8.842, 6.856, 23.348], [5.336, 6.855, 23.35], [7.095, 9.7, 21.345], [1.591, 1.635, 17.348], [0.091, 7.175, 21.528], [6.958, 4.646, 19.214], [5.374, 2.93, 19.63], [1.84, 6.855, 23.343], [3.591, 7.175, 21.528], [1.837, 4.416, 23.283], [7.09, 7.176, 21.535], [10.174, 6.921, 16.418], [3.584, 4.445, 21.333], [0.088, 5.704, 22.912], [8.926, 8.869, 19.685], [0.091, 9.696, 21.342], [10.234, 1.082, 18.377], [1.364, 7.297, 17.715], [3.587, 5.705, 22.914], [5.34, 3.041, 21.821], [5.992, 4.859, 15.088], [7.489, 11.066, 18.248], [7.092, 10.958, 22.926], [5.16, 5.408, 18.98], [1.84, 3.04, 21.814], [5.78, 1.744, 18.057], [1.844, 9.666, 23.291], [8.84, 4.417, 23.286], [0.086, 4.446, 21.329], [0.34, 9.963, 19.369], [4.106, 1.555, 14.976], [0.105, 4.248, 19.116], [5.698, 2.103, 16.06], [7.089, 4.449, 21.335], [7.091, 1.926, 21.536], [8.843, 9.668, 23.3], [5.402, 8.487, 19.718], [10.37, 1.433, 15.891], [7.089, 5.706, 22.919], [9.259, 10.512, 16.818], [3.618, 9.416, 19.172], [4.961, 7.857, 15.386], [8.846, 1.609, 23.347], [6.7, 9.155, 14.905], [8.504, 4.774, 16.08], [2.53, 5.518, 17.657], [1.833, 3.35, 19.687], [7.073, 3.371, 17.603], [3.6, 9.699, 21.34], [8.805, 3.596, 19.666], [8.842, 8.294, 21.828], [4.95, 10.276, 14.891], [8.397, 6.704, 16.546], [2.336, 2.798, 14.603], [9.352, 0.828, 14.058], [1.859, 7.955, 15.54], [3.554, 9.168, 15.959], [0.504, 4.752, 14.616], [5.076, 6.423, 12.603], [6.732, 1.259, 12.004], [4.893, 6.252, 14.478], [1.736, 8.402, 19.683], [2.063, 4.53, 15.883], [0.837, 8.538, 14.176], [8.348, 2.66, 14.602], [2.651, 0.501, 16.059], [10.27, 7.151, 13.553], [7.096, 3.476, 15.633], [7.757, 6.218, 18.294], [0.152, 9.13, 17.581], [9.993, 3.409, 15.595], [7.874, 10.684, 15.329], [0.704, 3.55, 17.201]]}, "run_times": ["melt and quench of 2 cells with the learned potential PET-MAD, 64 runs (166 atoms): 3,460 to 5,289 s each on 4 vCPUs (AMD EPYC).", "r²SCAN relaxation, 128 runs (166 atoms): 103 to 1,461 s each on 16 vCPUs (AMD EPYC, Intel Xeon).", "HSE06 single point, 4 runs (166 atoms): 423 to 511 s each on 16 vCPUs (AMD EPYC)."]}